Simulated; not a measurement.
{"formula": "Ca3Mn2O7", "space_group": "Cmc2_1", "property": "relaxed structure and formation energy", "method": {"name": "r²SCAN+U (U = 1.7 eV on Mn)", "program": "dft", "known_error": "On oxides and halides with a U in our tests, it missed measured formation enthalpies by 0.03 eV per atom and volumes by 1% on average. Its competing phases and elements may have used one too. Put on one zero, their energies agreed within 0.13 meV per atom in nine of ten, but about one magnetic run in fifty ended in another state."}, "notes": ["The hull is built from a list of measured and predicted phases of these elements, in the same method. Most of those were relaxed by a learned potential and then loosely by DFT, which in a few left the potential's cell as it was.", "The energies of the metals with a U, and of O₂, F₂ and Cl₂, each have a shift that is fitted to measured formation enthalpies.", "A label such as Ca1 counts that element's sites, in the structure's order.", "The formation energy is relative to fcc Ca, Mn's fitted energy and O₂'s fitted energy.", "In our tests on oxides, the gap in r²SCAN with a U missed measured ones by 0.5 eV on average, and was about as often too wide as too narrow.", "r²SCAN+U can choose the wrong magnetic order, or give one to a crystal that really has none."], "values": {"formation_energy_eV_per_atom": -2.684, "energy_above_hull_meV_per_atom": 5, "band_gap_eV": 1.58, "gap_is_direct": false, "least_direct_gap_eV": 1.59, "density_g_per_cm3": 4.28, "volume_Å3_per_atom": 11.07, "magnetic_order": "antiferromagnetic", "kind_of_order_is_decided_in_this_method": true, "net_moment_μB_per_formula_unit": 0.0, "dimensions_of_bonding": 3, "is_polar": true, "nearest_neighbours_Å": {"Mn–O": 1.88, "Ca–O": 2.28}, "neighbours": {"Ca1": "10 O at 2.35 to 2.91 Å [2 more O at 3.07 Å]", "Ca2": "9 O at 2.28 to 2.94 Å", "Mn": "6 O at 1.88 to 1.92 Å [MnO₆ octahedron]", "O1": "2 Mn at 1.92 Å (162° apart) and 4 Ca (2 at 2.35 to 2.43 and 2 at 2.85 to 2.91 Å)", "O2": "2 Mn at 1.89 Å (158° apart) and 3 Ca (1 at 2.37, 1 at 2.42 and 1 at 2.62 Å)", "O3": "2 Mn at 1.88 Å (160° apart) and 3 Ca (1 at 2.28 and 2 at 2.56 Å)", "O4": "1 Mn at 1.90 Å and 5 Ca (3 at 2.30 to 2.47 and 2 at 2.79 to 2.88 Å)"}, "shortest_distances_of_other_pairs_Å": {"Ca–Mn": 3.02, "Ca–Ca": 3.59, "Mn–Mn": 3.7}, "lowest_mixture_of_other_formulas": [{"formula": "Ca2MnO4", "space_group": "I4_1/acd", "share_of_atoms": 0.729, "formation_energy_eV_per_atom": -2.784, "structure_is_from": "the Materials Project"}, {"formula": "Ca2Mn3O8", "space_group": "C2/m", "share_of_atoms": 0.271, "formation_energy_eV_per_atom": -2.432, "structure_is_from": "the Materials Project"}], "energy_above_that_mixture_meV_per_atom": 5}, "measured": ["Measured at 298 K: a = 19.418 Å, b = 5.242 Å and c = 5.235 Å (Guiblin et al., Acta Crystallographica C, 2001; COD 2012432). The relaxed volume is 0.3% smaller. In the measured cell, the relaxed fractional coordinates put every atom within 0.08 Å of its measured place.", "The measured magnetic order is antiferromagnetic, in a G-type pattern, by neutron diffraction, at low temperature (quoted by Matar et al., arXiv:cond-mat/0611150, 2006).", "The measured Néel temperature is 112 K, from the magnetic susceptibility, on a polycrystal (Liu et al., arXiv:1809.10056, 2018).", "The measured direction of the moments is along the 19.4 Å axis (quoted by Blasco et al., Physical Review B, 2022).", "The measured pressure of the first change of structure is about 1 GPa, to an Acaa structure that coexists with it below that, by synchrotron x-ray diffraction, on a powder (Clarke et al., arXiv:2112.03819, 2021).", "A real order can be non-collinear, or repeat over a longer distance than any of the few arrangements that are calculated.", "Measured: band gap 1.29 eV (polycrystal, 295 K, diffuse reflectance).", "Measured: volume 11.10 Å³/atom (298 K, diffraction)."], "structure": {"cell": {"a": 19.328, "b": 5.244, "c": 5.243}, "sites": [["Ca", "4a", 0, 0.253, 0], ["Ca", "8b", 0.1866, 0.2562, 0.9436], ["Mn", "8b", 0.098, 0.2492, 0.4688], ["O", "4a", 0, 0.1929, 0.46], ["O", "8b", 0.0866, 0.4618, 0.7574], ["O", "8b", 0.108, 0.0373, 0.1822], ["O", "8b", 0.1955, 0.2913, 0.4743]], "relaxed_in": "r²SCAN+U (U = 1.7 eV on Mn)", "before_relaxation": {"source": "a measured one from the Crystallography Open Database", "space_group": "Cmc2_1", "cell": {"a": 19.418, "b": 5.242, "c": 5.235}, "sites": [["Ca", "4a", 0, 0.2495, 0], ["Ca", "8b", 0.1864, 0.2543, 0.9631], ["Mn", "8b", 0.0982, 0.2493, 0.4757], ["O", "4a", 0, 0.2063, 0.4755], ["O", "8b", 0.0892, 0.4618, 0.7678], ["O", "8b", 0.1054, 0.0351, 0.1945], ["O", "8b", 0.1958, 0.2824, 0.4825]]}}, "notes_on_the_results": {"notes": ["DFT reaches this structure both by itself and after a learned potential has taken the relaxation's first steps. No distortion of lower symmetry was looked for, except any that an order of spins or orbitals brings, so the crystal may be unstable against one.", "Through its 10 O, Ca1 shares faces with 4 Ca and 4 Mn, edges with 2 Ca and 4 Mn, and corners with 10 Ca. Through its 9 O, Ca2 shares faces with 5 Ca and 4 Mn, edges with 4 Ca, and corners with 7 Ca and 1 Mn. Through its 6 O, Mn shares faces with 6 Ca, edges with 2 Ca, and corners with 1 Ca and 5 Mn (Mn–O–Mn 158 to 162°).", "Another structure of this formula, one from the Materials Project in space group Cmcm, lies 6 meV per atom above the crystal.", "The relaxed crystal is itself among the listed phases, one from the Materials Project, and the Materials Project or the COD lists a sample in its space group.", "Occupations of the d shells' natural orbitals, out of 1 for each spin, with U = 1.7 eV on Mn: Mn, majority 0.99 × 3, 0.48, 0.45 and minority 0.33, 0.31, 0.16, 0.15 × 2.", "The band gap is indirect, from Γ to the zone-boundary point k = (1, 0, 0). The least direct gap lies at Γ. Here k is in the reciprocal axes of the conventional cell."]}, "run_times": {"relaxation_and_ground_state": ["The learned potential PET-OMat, first guess at the structure, which DFT may not use (24 atoms): 6 s on 4 vCPUs (AMD EPYC).", "r²SCAN+U single point, 3 runs (24 atoms): from 24 s (72 k-points, light settings) to 28 s (36 k-points, spin-polarised) on 4 vCPUs (AMD EPYC), summing to 79 s.", "r²SCAN+U single point, 26 runs (spin-polarised): from 13 s (24 atoms, 80 k-points, light settings) to 56 s (48 atoms, 80 k-points) on 16 vCPUs (AMD EPYC), summing to 11 min.", "r²SCAN+U relaxation, 4 runs (spin-polarised): from 19 s (24 atoms, 36 k-points, 5 steps) to 56 s (48 atoms, 24 k-points, 5 steps) on 16 vCPUs (AMD EPYC), summing to 2.2 min.", "r²SCAN+U single point with band energies, 2 runs (24 atoms, 160 k-points, spin-polarised): 43 s (bands at 30 k-points) and 69 s (bands at 92 k-points) on 16 vCPUs (AMD EPYC).", "Together these used 4.2 vCPU-hours."]}}